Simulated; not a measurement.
{"material": "amorphous Al₀.₆Zr₀.₄O₁.₇ on 4H-SiC", "family": "amorphous insulators on GaN and silicon carbide", "design": {"channel": "4H-SiC", "host": "Al", "guest": "Zr", "share": 0.4, "nitrogen": 0}, "what": "one periodic stack of amorphous Al₀.₆Zr₀.₄O₁.₇ and 4H-SiC(0001), with two interfaces", "formula": "Al24Zr16C120H24O80Si120", "method": "Quenched from the melt with the learned potential PET-MAD, and partly relaxed in r²SCAN with the channel's inner planes held. The barriers use this stack's line-up, HSE06 edges for the channel, and dielectric-dependent PBE0 edges for the vibrating glass. The channel is two mirrored halves, whose backs are capped with hydrogen and face each other across a gap.", "check_against_measurements": {"summary": "Barriers for holes were compared with 18 photoemission values from three groups, mostly of simple oxides on GaN. A change of insulator within one group's values was 0.63 eV off, against 1.03 eV for predicting no change, but among the metal oxides alone it was hardly better than predicting no change. Barriers for electrons failed the same check (1.6 eV off, no better than no change), and oxynitrides, the interface's own dipole and the other properties are unchecked.", "properties": {"barrier for holes": {"bar": "missed, with an error in a change of 0.63 eV, where 0.5 was allowed and predicting no change gives 1.03", "least_change_taken_as_resolved": "0.65 eV"}}, "failed": {"barrier for electrons": "an error in a change of 1.63 eV, against a bar of 0.50 and 1.60 for predicting no change"}}, "known_limit": "Against 12 measured cases on GaN and SiC, ten of this method's conduction edges were within about 0.8 eV, as often high as low. MgO's was about 3 eV too low, and that of an oxide of Al and Ti 1.5 eV too high. So a change in the barrier for electrons between insulators was no better than predicting none.", "caveats": ["By our own rule, a cell is partly crystallised if its cations' strongest Bragg peak is over half a perfect crystal's. Glassy ones have 0.15 to 0.4 of it, and some lie between.", "The hybrid's gaps of these glasses can miss those of real films by about 2 eV either way. Silica's is 9.9 eV against a measured 8.9 (Afanas'ev and Stesmans, 2000), and MgO's barriers on GaN are 2.3 eV for holes and 0.1 for electrons, against a measured 1.2 and 2.8 (Supardan and colleagues, 2019)."], "against_photoemission": "This very pair wasn't compared. In the check's Al₂O₃ on 4H-SiC, the insulator's conduction edge over the channel's valence edge is 0.82 eV below one group's measured value, and the barrier for holes is 0.71 eV above one group's measured value. This design may miss by another amount.", "quench_ps": 14.1, "partly_crystallised": false, "strongest_bragg_peak_of_the_cations": 0.212, "barriers_ev": {"electrons": 1.068, "holes": 2.432}, "r2scan_gap_at_one_k_point_ev": 2.738, "largest_force_left_ev_angstrom": 0.113, "structure_from_learned_potential": {"lattice_angstrom": [[9.228, 5.328, 0.0], [-9.228, 5.328, 0.0], [0.0, 0.0, 45.465]], "sites_fractional": [["Si", 0.9964, 0.4994, 0.6024], ["Si", 0.1669, 0.8348, 0.6041], ["Si", 0.9967, 0.9984, 0.604], ["Si", 0.1635, 0.3351, 0.6026], ["Si", 0.3322, 0.6677, 0.6042], ["Si", 0.3323, 0.1682, 0.6031], ["Si", 0.4999, 0.4993, 0.602], ["Si", 0.6649, 0.8287, 0.6039], ["Si", 0.5062, 0.0038, 0.6044], ["Si", 0.6685, 0.3331, 0.6034], ["Si", 0.8317, 0.6665, 0.6012], ["Si", 0.8346, 0.1665, 0.6023], ["C", 0.1652, 0.6671, 0.5899], ["C", 0.3349, 0.0012, 0.5903], ["C", 0.1642, 0.1671, 0.5898], ["C", 0.3327, 0.5008, 0.5895], ["C", 0.4996, 0.8334, 0.5901], ["C", 0.5002, 0.3325, 0.5894], ["C", 0.6653, 0.6649, 0.588], ["C", 0.8311, 0.9977, 0.5895], ["C", 0.6687, 0.1681, 0.5889], ["C", 0.8327, 0.5004, 0.5882], ["C", 0.0008, 0.8342, 0.5895], ["C", 0.9995, 0.3351, 0.5884], ["Si", 0.1664, 0.667, 0.5479], ["Si", 0.3337, 0.0001, 0.5481], ["Si", 0.166, 0.1666, 0.5478], ["Si", 0.3332, 0.5004, 0.5476], ["Si", 0.5, 0.8335, 0.5482], ["Si", 0.5002, 0.333, 0.5476], ["Si", 0.6662, 0.6664, 0.5471], ["Si", 0.8326, 0.9992, 0.5478], ["Si", 0.6668, 0.1668, 0.5476], ["Si", 0.8331, 0.4998, 0.5471], ["Si", 0.0004, 0.8337, 0.5477], ["Si", 0.9999, 0.3338, 0.5472], ["C", 0.1667, 0.5, 0.5336], ["C", 0.3333, 0.8333, 0.5336], ["C", 0.1667, 1.0, 0.5336], ["C", 0.3333, 0.3333, 0.5336], ["C", 0.5, 0.6667, 0.5336], ["C", 0.5, 0.1667, 0.5336], ["C", 0.6667, 0.5, 0.5336], ["C", 0.8333, 0.8333, 0.5336], ["C", 0.6667, 1.0, 0.5336], ["C", 0.8333, 0.3333, 0.5336], ["C", 0.0, 0.6667, 0.5336], ["C", 0.0, 0.1667, 0.5336], ["Si", 0.1667, 0.5, 0.492], ["Si", 0.3333, 0.8333, 0.492], ["Si", 0.1667, 1.0, 0.492], ["Si", 0.3333, 0.3333, 0.492], ["Si", 0.5, 0.6667, 0.492], ["Si", 0.5, 0.1667, 0.492], ["Si", 0.6667, 0.5, 0.492], ["Si", 0.8333, 0.8333, 0.492], ["Si", 0.6667, 1.0, 0.492], ["Si", 0.8333, 0.3333, 0.492], ["Si", 0.0, 0.6667, 0.492], ["Si", 0.0, 0.1667, 0.492], ["C", 0.1667, 0.6667, 0.4781], ["C", 0.3333, 0.0, 0.4781], ["C", 0.1667, 0.1667, 0.4781], ["C", 0.3333, 0.5, 0.4781], ["C", 0.5, 0.8333, 0.4781], ["C", 0.5, 0.3333, 0.4781], ["C", 0.6667, 0.6667, 0.4781], ["C", 0.8333, 0.0, 0.4781], ["C", 0.6667, 0.1667, 0.4781], ["C", 0.8333, 0.5, 0.4781], ["C", 0.0, 0.8333, 0.4781], ["C", 0.0, 0.3333, 0.4781], ["Si", 0.1667, 0.6667, 0.4366], ["Si", 0.3333, 0.0, 0.4366], ["Si", 0.1667, 0.1667, 0.4366], ["Si", 0.3333, 0.5, 0.4366], ["Si", 0.5, 0.8333, 0.4366], ["Si", 0.5, 0.3333, 0.4366], ["Si", 0.6667, 0.6667, 0.4366], ["Si", 0.8333, 0.0, 0.4366], ["Si", 0.6667, 0.1667, 0.4366], ["Si", 0.8333, 0.5, 0.4366], ["Si", 0.0, 0.8333, 0.4366], ["Si", 0.0, 0.3333, 0.4366], ["C", 1.0, 0.5, 0.4229], ["C", 0.1667, 0.8333, 0.4229], ["C", 0.0, 0.0, 0.4229], ["C", 0.1667, 0.3333, 0.4229], ["C", 0.3333, 0.6667, 0.4229], ["C", 0.3333, 0.1667, 0.4229], ["C", 0.5, 0.5, 0.4229], ["C", 0.6667, 0.8333, 0.4229], ["C", 0.5, 1.0, 0.4229], ["C", 0.6667, 0.3333, 0.4229], ["C", 0.8333, 0.6667, 0.4229], ["C", 0.8333, 0.1667, 0.4229], ["Si", 1.0, 0.5, 0.3812], ["Si", 0.1667, 0.8333, 0.3812], ["Si", 0.0, 0.0, 0.3812], ["Si", 0.1667, 0.3333, 0.3812], ["Si", 0.3333, 0.6667, 0.3812], ["Si", 0.3333, 0.1667, 0.3812], ["Si", 0.5, 0.5, 0.3812], ["Si", 0.6667, 0.8333, 0.3812], ["Si", 0.5, 1.0, 0.3812], ["Si", 0.6667, 0.3333, 0.3812], ["Si", 0.8333, 0.6667, 0.3812], ["Si", 0.8333, 0.1667, 0.3812], ["C", 0.1667, 0.6667, 0.3674], ["C", 0.3333, 0.0, 0.3674], ["C", 0.1667, 0.1667, 0.3674], ["C", 0.3333, 0.5, 0.3674], ["C", 0.5, 0.8333, 0.3674], ["C", 0.5, 0.3333, 0.3674], ["C", 0.6667, 0.6667, 0.3674], ["C", 0.8333, 0.0, 0.3674], ["C", 0.6667, 0.1667, 0.3674], ["C", 0.8333, 0.5, 0.3674], ["C", 0.0, 0.8333, 0.3674], ["C", 0.0, 0.3333, 0.3674], ["H", 0.1667, 0.6667, 0.3438], ["H", 0.3333, 0.0, 0.3438], ["H", 0.1667, 0.1667, 0.3438], ["H", 0.3333, 0.5, 0.3438], ["H", 0.5, 0.8333, 0.3438], ["H", 0.5, 0.3333, 0.3438], ["H", 0.6667, 0.6667, 0.3438], ["H", 0.8333, 0.0, 0.3438], ["H", 0.6667, 0.1667, 0.3438], ["H", 0.8333, 0.5, 0.3438], ["H", 0.0, 0.8333, 0.3438], ["H", 0.0, 0.3333, 0.3438], ["Si", 0.0011, 0.5054, 0.9996], ["Si", 0.1716, 0.8382, 0.0013], ["Si", 0.0044, 0.007, 0.0018], ["Si", 0.1612, 0.3352, 0.0008], ["Si", 0.3325, 0.6742, 0.9982], ["Si", 0.333, 0.1765, 0.9999], ["Si", 0.5072, 0.5094, 0.0005], ["Si", 0.6676, 0.8363, 0.9984], ["Si", 0.5011, 0.0043, 0.0014], ["Si", 0.6614, 0.3333, 0.9976], ["Si", 0.8369, 0.674, 0.001], ["Si", 0.8307, 0.1729, 0.9993], ["C", 0.1667, 0.6699, 0.0142], ["C", 0.3344, 0.0083, 0.0138], ["C", 0.1681, 0.1735, 0.0149], ["C", 0.3335, 0.5041, 0.0116], ["C", 0.5012, 0.8357, 0.0134], ["C", 0.5007, 0.3386, 0.0135], ["C", 0.6706, 0.6736, 0.0146], ["C", 0.8339, 0.0053, 0.0124], ["C", 0.6672, 0.1726, 0.014], ["C", 0.8309, 0.5019, 0.012], ["C", 0.0033, 0.8385, 0.0144], ["C", 0.998, 0.3374, 0.0142], ["Si", 0.1668, 0.667, 0.0554], ["Si", 0.3335, 0.0018, 0.0554], ["Si", 0.1672, 0.168, 0.056], ["Si", 0.3333, 0.5009, 0.0546], ["Si", 0.5003, 0.8333, 0.055], ["Si", 0.5004, 0.3339, 0.0552], ["Si", 0.6673, 0.668, 0.0556], ["Si", 0.8328, 0.0008, 0.0548], ["Si", 0.6672, 0.1682, 0.0553], ["Si", 0.8324, 0.4997, 0.0547], ["Si", 0.0004, 0.8339, 0.0558], ["Si", 0.9994, 0.3338, 0.0555], ["C", 0.1667, 0.5, 0.0691], ["C", 0.3333, 0.8333, 0.0691], ["C", 0.1667, 1.0, 0.0691], ["C", 0.3333, 0.3333, 0.0691], ["C", 0.5, 0.6667, 0.0691], ["C", 0.5, 0.1667, 0.0691], ["C", 0.6667, 0.5, 0.0691], ["C", 0.8333, 0.8333, 0.0691], ["C", 0.6667, 1.0, 0.0691], ["C", 0.8333, 0.3333, 0.0691], ["C", 0.0, 0.6667, 0.0691], ["C", 0.0, 0.1667, 0.0691], ["Si", 0.1667, 0.5, 0.1108], ["Si", 0.3333, 0.8333, 0.1108], ["Si", 0.1667, 1.0, 0.1108], ["Si", 0.3333, 0.3333, 0.1108], ["Si", 0.5, 0.6667, 0.1108], ["Si", 0.5, 0.1667, 0.1108], ["Si", 0.6667, 0.5, 0.1108], ["Si", 0.8333, 0.8333, 0.1108], ["Si", 0.6667, 1.0, 0.1108], ["Si", 0.8333, 0.3333, 0.1108], ["Si", 0.0, 0.6667, 0.1108], ["Si", 0.0, 0.1667, 0.1108], ["C", 0.1667, 0.6667, 0.1246], ["C", 0.3333, 0.0, 0.1246], ["C", 0.1667, 0.1667, 0.1246], ["C", 0.3333, 0.5, 0.1246], ["C", 0.5, 0.8333, 0.1246], ["C", 0.5, 0.3333, 0.1246], ["C", 0.6667, 0.6667, 0.1246], ["C", 0.8333, 0.0, 0.1246], ["C", 0.6667, 0.1667, 0.1246], ["C", 0.8333, 0.5, 0.1246], ["C", 0.0, 0.8333, 0.1246], ["C", 0.0, 0.3333, 0.1246], ["Si", 0.1667, 0.6667, 0.1662], ["Si", 0.3333, 0.0, 0.1662], ["Si", 0.1667, 0.1667, 0.1662], ["Si", 0.3333, 0.5, 0.1662], ["Si", 0.5, 0.8333, 0.1662], ["Si", 0.5, 0.3333, 0.1662], ["Si", 0.6667, 0.6667, 0.1662], ["Si", 0.8333, 0.0, 0.1662], ["Si", 0.6667, 0.1667, 0.1662], ["Si", 0.8333, 0.5, 0.1662], ["Si", 0.0, 0.8333, 0.1662], ["Si", 0.0, 0.3333, 0.1662], ["C", 1.0, 0.5, 0.1799], ["C", 0.1667, 0.8333, 0.1799], ["C", 0.0, 0.0, 0.1799], ["C", 0.1667, 0.3333, 0.1799], ["C", 0.3333, 0.6667, 0.1799], ["C", 0.3333, 0.1667, 0.1799], ["C", 0.5, 0.5, 0.1799], ["C", 0.6667, 0.8333, 0.1799], ["C", 0.5, 1.0, 0.1799], ["C", 0.6667, 0.3333, 0.1799], ["C", 0.8333, 0.6667, 0.1799], ["C", 0.8333, 0.1667, 0.1799], ["Si", 1.0, 0.5, 0.2215], ["Si", 0.1667, 0.8333, 0.2215], ["Si", 0.0, 0.0, 0.2215], ["Si", 0.1667, 0.3333, 0.2215], ["Si", 0.3333, 0.6667, 0.2215], ["Si", 0.3333, 0.1667, 0.2215], ["Si", 0.5, 0.5, 0.2215], ["Si", 0.6667, 0.8333, 0.2215], ["Si", 0.5, 1.0, 0.2215], ["Si", 0.6667, 0.3333, 0.2215], ["Si", 0.8333, 0.6667, 0.2215], ["Si", 0.8333, 0.1667, 0.2215], ["C", 0.1667, 0.6667, 0.2354], ["C", 0.3333, 0.0, 0.2354], ["C", 0.1667, 0.1667, 0.2354], ["C", 0.3333, 0.5, 0.2354], ["C", 0.5, 0.8333, 0.2354], ["C", 0.5, 0.3333, 0.2354], ["C", 0.6667, 0.6667, 0.2354], ["C", 0.8333, 0.0, 0.2354], ["C", 0.6667, 0.1667, 0.2354], ["C", 0.8333, 0.5, 0.2354], ["C", 0.0, 0.8333, 0.2354], ["C", 0.0, 0.3333, 0.2354], ["H", 0.1667, 0.6667, 0.2589], ["H", 0.3333, 0.0, 0.2589], ["H", 0.1667, 0.1667, 0.2589], ["H", 0.3333, 0.5, 0.2589], ["H", 0.5, 0.8333, 0.2589], ["H", 0.5, 0.3333, 0.2589], ["H", 0.6667, 0.6667, 0.2589], ["H", 0.8333, 0.0, 0.2589], ["H", 0.6667, 0.1667, 0.2589], ["H", 0.8333, 0.5, 0.2589], ["H", 0.0, 0.8333, 0.2589], ["H", 0.0, 0.3333, 0.2589], ["O", 0.8542, 0.1769, 0.6378], ["O", 0.5476, 0.063, 0.7871], ["O", 0.3878, 0.7969, 0.7466], ["Al", 0.2463, 0.746, 0.663], ["O", 0.2942, 0.639, 0.9038], ["O", 0.1267, 0.3099, 0.964], ["Zr", 0.2905, 0.0574, 0.6756], ["Al", 0.1931, 0.8295, 0.8214], ["O", 0.3529, 0.9065, 0.6831], ["Al", 0.1131, 0.1698, 0.7106], ["Zr", 0.9475, 0.6868, 0.7738], ["O", 0.6733, 0.8223, 0.9627], ["Al", 0.749, 0.661, 0.8833], ["Al", 0.7408, 0.6413, 0.7154], ["O", 0.323, 0.6834, 0.9631], ["O", 0.1277, 0.3437, 0.6955], ["O", 0.9649, 0.1687, 0.863], ["Al", 0.6937, 0.689, 0.9441], ["Zr", 0.6689, 0.3331, 0.7113], ["Zr", 0.4169, 0.8362, 0.8731], ["O", 0.4994, 0.5028, 0.6386], ["O", 0.2987, 0.0243, 0.8149], ["O", 0.6157, 0.4644, 0.7342], ["Al", 0.2828, 0.7559, 0.9322], ["O", 0.7512, 0.5579, 0.7901], ["Al", 0.3492, 0.5552, 0.8298], ["O", 0.85, 0.7975, 0.9141], ["O", 0.0767, 0.149, 0.8083], ["O", 0.6653, 0.8046, 0.639], ["O", 0.1762, 0.8386, 0.9653], ["O", 0.767, 0.0467, 0.7504], ["Zr", 0.4889, 0.3654, 0.9315], ["O", 0.0806, 0.5947, 0.7543], ["Al", 0.0251, 0.5917, 0.7166], ["O", 0.2932, 0.3481, 0.9178], ["O", 0.9937, 0.9904, 0.6395], ["O", 0.6259, 0.2971, 0.8272], ["O", 0.7357, 0.2941, 0.7482], ["O", 0.6718, 0.5828, 0.8482], ["O", 0.3689, 0.5567, 0.7533], ["O", 0.475, 0.713, 0.85], ["O", 0.526, 0.018, 0.6396], ["O", 0.0907, 0.1425, 0.7487], ["O", 0.6341, 0.3164, 0.9613], ["O", 0.6643, 0.7181, 0.742], ["Zr", 0.4995, 0.7259, 0.7232], ["Zr", 0.321, 0.4115, 0.6704], ["Al", 0.9033, 0.2785, 0.881], ["O", 0.8178, 0.6533, 0.6376], ["O", 0.7586, 0.1765, 0.9034], ["O", 0.394, 0.306, 0.7811], ["Zr", 0.2245, 0.1114, 0.7776], ["O", 0.7488, 0.8242, 0.8677], ["Al", 0.9319, 0.9397, 0.6749], ["O", 0.0969, 0.9935, 0.6945], ["O", 0.5038, 0.01, 0.9664], ["O", 0.0536, 0.8929, 0.8623], ["O", 0.2338, 0.4313, 0.8572], ["O", 0.0349, 0.0213, 0.9661], ["O", 0.5985, 0.9183, 0.6997], ["O", 0.2039, 0.5028, 0.8037], ["Al", 0.2533, 0.6278, 0.7702], ["Al", 0.2314, 0.4548, 0.8965], ["O", 0.1569, 0.3464, 0.6391], ["O", 0.3246, 0.2042, 0.9632], ["Zr", 0.0326, 0.8601, 0.9386], ["O", 0.2977, 0.0123, 0.7529], ["O", 0.9112, 0.6643, 0.7278], ["O", 0.8473, 0.696, 0.9643], ["O", 0.5063, 0.0111, 0.8506], ["Al", 0.7669, 0.0561, 0.712], ["O", 0.5034, 0.592, 0.8085], ["Zr", 0.0418, 0.3104, 0.8242], ["O", 0.9766, 0.4921, 0.6393], ["Zr", 0.7883, 0.4913, 0.833], ["O", 0.0052, 0.8936, 0.7783], ["O", 0.8683, 0.2046, 0.7968], ["O", 0.9197, 0.3831, 0.8493], ["Zr", 0.8975, 0.0154, 0.7828], ["O", 0.0054, 0.4964, 0.9637], ["O", 0.1733, 0.8361, 0.6407], ["Al", 0.7248, 0.1646, 0.7719], ["O", 0.5404, 0.5277, 0.9648], ["O", 0.8807, 0.6015, 0.8761], ["O", 0.2162, 0.7684, 0.8563], ["O", 0.7556, 0.871, 0.8086], ["O", 0.6861, 0.3452, 0.639], ["Zr", 0.5242, 0.5057, 0.7702], ["O", 0.0088, 0.6799, 0.8163], ["Al", 0.9878, 0.3423, 0.947], ["Zr", 0.5963, 0.1249, 0.9303], ["O", 0.0421, 0.3646, 0.9094], ["O", 0.4384, 0.9153, 0.9147], ["O", 0.8304, 0.1926, 0.9629], ["O", 0.4796, 0.5994, 0.688], ["O", 0.1586, 0.6294, 0.6917], ["Al", 0.5487, 0.0302, 0.6778], ["O", 0.8846, 0.4529, 0.6917], ["O", 0.4997, 0.1622, 0.693], ["O", 0.9246, 0.0845, 0.6944], ["O", 0.32, 0.6654, 0.6402], ["O", 0.6221, 0.5642, 0.9125], ["Al", 0.4972, 0.1139, 0.8218], ["O", 0.6937, 0.5194, 0.6826], ["O", 0.0927, 0.0544, 0.9145], ["O", 0.2817, 0.784, 0.7943], ["O", 0.3275, 0.1756, 0.6391], ["O", 0.1304, 0.7725, 0.9131], ["O", 0.7834, 0.7805, 0.6876], ["Al", 0.8179, 0.5045, 0.6566], ["Zr", 0.9503, 0.9818, 0.8782], ["Al", 0.3854, 0.9301, 0.7686], ["O", 0.3016, 0.251, 0.6956], ["Al", 0.062, 0.7415, 0.8766], ["O", 0.5042, 0.2204, 0.9093], ["Zr", 0.9594, 0.3179, 0.669], ["Al", 0.1705, 0.1915, 0.9425], ["O", 0.7468, 0.1849, 0.691], ["Al", 0.6439, 0.7301, 0.8335], ["Al", 0.6532, 0.6558, 0.6597]]}, "structure_after_r2scan": {"lattice_angstrom": [[9.228, 5.328, 0.0], [-9.228, 5.328, 0.0], [0.0, 0.0, 45.465]], "sites_fractional": [["Si", 0.9962, 0.497, 0.6019], ["Si", 0.1669, 0.8319, 0.604], ["Si", 0.9959, 0.995, 0.604], ["Si", 0.1644, 0.3337, 0.6021], ["Si", 0.3325, 0.6657, 0.6035], ["Si", 0.332, 0.1676, 0.6033], ["Si", 0.4999, 0.4968, 0.6012], ["Si", 0.6645, 0.8256, 0.604], ["Si", 0.5054, 0.0006, 0.6042], ["Si", 0.6676, 0.3295, 0.6027], ["Si", 0.8309, 0.6627, 0.6012], ["Si", 0.8349, 0.1643, 0.6021], ["C", 0.165, 0.665, 0.5896], ["C", 0.3344, 0.0001, 0.5908], ["C", 0.1638, 0.1648, 0.5899], ["C", 0.333, 0.499, 0.5891], ["C", 0.5001, 0.8316, 0.59], ["C", 0.4995, 0.3298, 0.5891], ["C", 0.6656, 0.663, 0.5879], ["C", 0.8307, 0.9952, 0.5896], ["C", 0.6682, 0.1647, 0.5888], ["C", 0.8323, 0.4978, 0.588], ["C", 0.0002, 0.8311, 0.5897], ["C", 0.9996, 0.3331, 0.5884], ["Si", 0.1662, 0.6665, 0.5477], ["Si", 0.3336, 0.0, 0.5482], ["Si", 0.1658, 0.1661, 0.5478], ["Si", 0.3332, 0.5001, 0.5474], ["Si", 0.5003, 0.8332, 0.5481], ["Si", 0.4999, 0.3323, 0.5475], ["Si", 0.6664, 0.6662, 0.547], ["Si", 0.8324, 0.9987, 0.5479], ["Si", 0.6668, 0.1661, 0.5475], ["Si", 0.8331, 0.4995, 0.547], ["Si", 0.0002, 0.8329, 0.5477], ["Si", 1.0, 0.3335, 0.5471], ["C", 0.1667, 0.5, 0.5336], ["C", 0.3333, 0.8333, 0.5336], ["C", 0.1667, 1.0, 0.5336], ["C", 0.3333, 0.3333, 0.5336], ["C", 0.5, 0.6667, 0.5336], ["C", 0.5, 0.1667, 0.5336], ["C", 0.6667, 0.5, 0.5336], ["C", 0.8333, 0.8333, 0.5336], ["C", 0.6667, 1.0, 0.5336], ["C", 0.8333, 0.3333, 0.5336], ["C", 0.0, 0.6667, 0.5336], ["C", 0.0, 0.1667, 0.5336], ["Si", 0.1667, 0.5, 0.492], ["Si", 0.3333, 0.8333, 0.492], ["Si", 0.1667, 1.0, 0.492], ["Si", 0.3333, 0.3333, 0.492], ["Si", 0.5, 0.6667, 0.492], ["Si", 0.5, 0.1667, 0.492], ["Si", 0.6667, 0.5, 0.492], ["Si", 0.8333, 0.8333, 0.492], ["Si", 0.6667, 1.0, 0.492], ["Si", 0.8333, 0.3333, 0.492], ["Si", 0.0, 0.6667, 0.492], ["Si", 0.0, 0.1667, 0.492], ["C", 0.1667, 0.6667, 0.4781], ["C", 0.3333, 0.0, 0.4781], ["C", 0.1667, 0.1667, 0.4781], ["C", 0.3333, 0.5, 0.4781], ["C", 0.5, 0.8333, 0.4781], ["C", 0.5, 0.3333, 0.4781], ["C", 0.6667, 0.6667, 0.4781], ["C", 0.8333, 0.0, 0.4781], ["C", 0.6667, 0.1667, 0.4781], ["C", 0.8333, 0.5, 0.4781], ["C", 0.0, 0.8333, 0.4781], ["C", 0.0, 0.3333, 0.4781], ["Si", 0.1667, 0.6667, 0.4366], ["Si", 0.3333, 0.0, 0.4366], ["Si", 0.1667, 0.1667, 0.4366], ["Si", 0.3333, 0.5, 0.4366], ["Si", 0.5, 0.8333, 0.4366], ["Si", 0.5, 0.3333, 0.4366], ["Si", 0.6667, 0.6667, 0.4366], ["Si", 0.8333, 0.0, 0.4366], ["Si", 0.6667, 0.1667, 0.4366], ["Si", 0.8333, 0.5, 0.4366], ["Si", 0.0, 0.8333, 0.4366], ["Si", 0.0, 0.3333, 0.4366], ["C", 1.0, 0.5, 0.4229], ["C", 0.1667, 0.8333, 0.4229], ["C", 0.0, 0.0, 0.4229], ["C", 0.1667, 0.3333, 0.4229], ["C", 0.3333, 0.6667, 0.4229], ["C", 0.3333, 0.1667, 0.4229], ["C", 0.5, 0.5, 0.4229], ["C", 0.6667, 0.8333, 0.4229], ["C", 0.5, 1.0, 0.4229], ["C", 0.6667, 0.3333, 0.4229], ["C", 0.8333, 0.6667, 0.4229], ["C", 0.8333, 0.1667, 0.4229], ["Si", 1.0, 0.5, 0.3812], ["Si", 0.1667, 0.8333, 0.3812], ["Si", 0.0, 0.0, 0.3812], ["Si", 0.1667, 0.3333, 0.3812], ["Si", 0.3333, 0.6667, 0.3812], ["Si", 0.3333, 0.1667, 0.3812], ["Si", 0.5, 0.5, 0.3812], ["Si", 0.6667, 0.8333, 0.3812], ["Si", 0.5, 1.0, 0.3812], ["Si", 0.6667, 0.3333, 0.3812], ["Si", 0.8333, 0.6667, 0.3812], ["Si", 0.8333, 0.1667, 0.3812], ["C", 0.1667, 0.6667, 0.3674], ["C", 0.3333, 0.0, 0.3674], ["C", 0.1667, 0.1667, 0.3674], ["C", 0.3333, 0.5, 0.3674], ["C", 0.5, 0.8333, 0.3674], ["C", 0.5, 0.3333, 0.3674], ["C", 0.6667, 0.6667, 0.3674], ["C", 0.8333, 0.0, 0.3674], ["C", 0.6667, 0.1667, 0.3674], ["C", 0.8333, 0.5, 0.3674], ["C", 0.0, 0.8333, 0.3674], ["C", 0.0, 0.3333, 0.3674], ["H", 0.1667, 0.6667, 0.3438], ["H", 0.3333, 0.0, 0.3438], ["H", 0.1667, 0.1667, 0.3438], ["H", 0.3333, 0.5, 0.3438], ["H", 0.5, 0.8333, 0.3438], ["H", 0.5, 0.3333, 0.3438], ["H", 0.6667, 0.6667, 0.3438], ["H", 0.8333, 0.0, 0.3438], ["H", 0.6667, 0.1667, 0.3438], ["H", 0.8333, 0.5, 0.3438], ["H", 0.0, 0.8333, 0.3438], ["H", 0.0, 0.3333, 0.3438], ["Si", 0.001, 0.5021, 0.9992], ["Si", 0.1703, 0.8359, 0.002], ["Si", 0.0034, 0.0034, 0.0016], ["Si", 0.1612, 0.3315, 0.0007], ["Si", 0.3317, 0.671, 0.9983], ["Si", 0.3325, 0.1723, 0.0002], ["Si", 0.506, 0.5056, 0.0005], ["Si", 0.6668, 0.8324, 0.998], ["Si", 0.4999, 0.0004, 0.0012], ["Si", 0.6611, 0.3302, 0.9979], ["Si", 0.8363, 0.6704, 0.0011], ["Si", 0.83, 0.1694, 0.9991], ["C", 0.166, 0.6671, 0.0142], ["C", 0.3346, 0.0055, 0.014], ["C", 0.1673, 0.17, 0.0148], ["C", 0.333, 0.5012, 0.0115], ["C", 0.5008, 0.8328, 0.0133], ["C", 0.5001, 0.3357, 0.0135], ["C", 0.6698, 0.6703, 0.0145], ["C", 0.833, 0.0022, 0.0121], ["C", 0.6663, 0.169, 0.0138], ["C", 0.8313, 0.4992, 0.012], ["C", 0.0018, 0.8356, 0.0147], ["C", 0.9979, 0.3344, 0.014], ["Si", 0.1665, 0.6662, 0.0554], ["Si", 0.3337, 0.0015, 0.0555], ["Si", 0.167, 0.1674, 0.0559], ["Si", 0.3331, 0.5003, 0.0546], ["Si", 0.5003, 0.8327, 0.0549], ["Si", 0.5002, 0.3334, 0.0552], ["Si", 0.6672, 0.6675, 0.0555], ["Si", 0.8326, 0.0002, 0.0547], ["Si", 0.667, 0.1675, 0.0552], ["Si", 0.8325, 0.4992, 0.0547], ["Si", 1.0, 0.8335, 0.0558], ["Si", 0.9994, 0.3334, 0.0554], ["C", 0.1667, 0.5, 0.0691], ["C", 0.3333, 0.8333, 0.0691], ["C", 0.1667, 1.0, 0.0691], ["C", 0.3333, 0.3333, 0.0691], ["C", 0.5, 0.6667, 0.0691], ["C", 0.5, 0.1667, 0.0691], ["C", 0.6667, 0.5, 0.0691], ["C", 0.8333, 0.8333, 0.0691], ["C", 0.6667, 1.0, 0.0691], ["C", 0.8333, 0.3333, 0.0691], ["C", 0.0, 0.6667, 0.0691], ["C", 0.0, 0.1667, 0.0691], ["Si", 0.1667, 0.5, 0.1108], ["Si", 0.3333, 0.8333, 0.1108], ["Si", 0.1667, 1.0, 0.1108], ["Si", 0.3333, 0.3333, 0.1108], ["Si", 0.5, 0.6667, 0.1108], ["Si", 0.5, 0.1667, 0.1108], ["Si", 0.6667, 0.5, 0.1108], ["Si", 0.8333, 0.8333, 0.1108], ["Si", 0.6667, 1.0, 0.1108], ["Si", 0.8333, 0.3333, 0.1108], ["Si", 0.0, 0.6667, 0.1108], ["Si", 0.0, 0.1667, 0.1108], ["C", 0.1667, 0.6667, 0.1246], ["C", 0.3333, 0.0, 0.1246], ["C", 0.1667, 0.1667, 0.1246], ["C", 0.3333, 0.5, 0.1246], ["C", 0.5, 0.8333, 0.1246], ["C", 0.5, 0.3333, 0.1246], ["C", 0.6667, 0.6667, 0.1246], ["C", 0.8333, 0.0, 0.1246], ["C", 0.6667, 0.1667, 0.1246], ["C", 0.8333, 0.5, 0.1246], ["C", 0.0, 0.8333, 0.1246], ["C", 0.0, 0.3333, 0.1246], ["Si", 0.1667, 0.6667, 0.1662], ["Si", 0.3333, 0.0, 0.1662], ["Si", 0.1667, 0.1667, 0.1662], ["Si", 0.3333, 0.5, 0.1662], ["Si", 0.5, 0.8333, 0.1662], ["Si", 0.5, 0.3333, 0.1662], ["Si", 0.6667, 0.6667, 0.1662], ["Si", 0.8333, 0.0, 0.1662], ["Si", 0.6667, 0.1667, 0.1662], ["Si", 0.8333, 0.5, 0.1662], ["Si", 0.0, 0.8333, 0.1662], ["Si", 0.0, 0.3333, 0.1662], ["C", 1.0, 0.5, 0.1799], ["C", 0.1667, 0.8333, 0.1799], ["C", 0.0, 0.0, 0.1799], ["C", 0.1667, 0.3333, 0.1799], ["C", 0.3333, 0.6667, 0.1799], ["C", 0.3333, 0.1667, 0.1799], ["C", 0.5, 0.5, 0.1799], ["C", 0.6667, 0.8333, 0.1799], ["C", 0.5, 1.0, 0.1799], ["C", 0.6667, 0.3333, 0.1799], ["C", 0.8333, 0.6667, 0.1799], ["C", 0.8333, 0.1667, 0.1799], ["Si", 1.0, 0.5, 0.2215], ["Si", 0.1667, 0.8333, 0.2215], ["Si", 0.0, 0.0, 0.2215], ["Si", 0.1667, 0.3333, 0.2215], ["Si", 0.3333, 0.6667, 0.2215], ["Si", 0.3333, 0.1667, 0.2215], ["Si", 0.5, 0.5, 0.2215], ["Si", 0.6667, 0.8333, 0.2215], ["Si", 0.5, 1.0, 0.2215], ["Si", 0.6667, 0.3333, 0.2215], ["Si", 0.8333, 0.6667, 0.2215], ["Si", 0.8333, 0.1667, 0.2215], ["C", 0.1667, 0.6667, 0.2354], ["C", 0.3333, 0.0, 0.2354], ["C", 0.1667, 0.1667, 0.2354], ["C", 0.3333, 0.5, 0.2354], ["C", 0.5, 0.8333, 0.2354], ["C", 0.5, 0.3333, 0.2354], ["C", 0.6667, 0.6667, 0.2354], ["C", 0.8333, 0.0, 0.2354], ["C", 0.6667, 0.1667, 0.2354], ["C", 0.8333, 0.5, 0.2354], ["C", 0.0, 0.8333, 0.2354], ["C", 0.0, 0.3333, 0.2354], ["H", 0.1667, 0.6667, 0.2589], ["H", 0.3333, 0.0, 0.2589], ["H", 0.1667, 0.1667, 0.2589], ["H", 0.3333, 0.5, 0.2589], ["H", 0.5, 0.8333, 0.2589], ["H", 0.5, 0.3333, 0.2589], ["H", 0.6667, 0.6667, 0.2589], ["H", 0.8333, 0.0, 0.2589], ["H", 0.6667, 0.1667, 0.2589], ["H", 0.8333, 0.5, 0.2589], ["H", 0.0, 0.8333, 0.2589], ["H", 0.0, 0.3333, 0.2589], ["O", 0.8577, 0.1753, 0.6377], ["O", 0.5467, 0.0413, 0.786], ["O", 0.3827, 0.7713, 0.7457], ["Al", 0.2411, 0.73, 0.6626], ["O", 0.2988, 0.6234, 0.9034], ["O", 0.1266, 0.3026, 0.9638], ["Zr", 0.2899, 0.0375, 0.6743], ["Al", 0.1955, 0.8037, 0.8212], ["O", 0.3505, 0.8859, 0.6834], ["Al", 0.1108, 0.1436, 0.7103], ["Zr", 0.9453, 0.664, 0.7736], ["O", 0.6729, 0.816, 0.9623], ["Al", 0.7527, 0.6448, 0.8833], ["Al", 0.7373, 0.6194, 0.715], ["O", 0.3218, 0.6769, 0.9631], ["O", 0.1294, 0.3169, 0.6941], ["O", 0.9657, 0.1508, 0.8631], ["Al", 0.6926, 0.6803, 0.9442], ["Zr", 0.6686, 0.3119, 0.7106], ["Zr", 0.4231, 0.8188, 0.8726], ["O", 0.5008, 0.4951, 0.6376], ["O", 0.2978, 0.9983, 0.8142], ["O", 0.616, 0.4421, 0.7343], ["Al", 0.2892, 0.7425, 0.9308], ["O", 0.7514, 0.5347, 0.7904], ["Al", 0.3484, 0.5321, 0.8297], ["O", 0.8536, 0.7873, 0.9132], ["O", 0.0726, 0.1229, 0.8084], ["O", 0.6638, 0.7974, 0.6392], ["O", 0.1746, 0.8393, 0.9663], ["O", 0.7644, 0.0246, 0.75], ["Zr", 0.4907, 0.3548, 0.9322], ["O", 0.0791, 0.5717, 0.7536], ["Al", 0.0228, 0.5723, 0.7163], ["O", 0.2936, 0.3353, 0.9178], ["O", 0.9925, 0.9829, 0.6394], ["O", 0.6251, 0.2755, 0.8262], ["O", 0.7383, 0.2733, 0.7473], ["O", 0.6714, 0.5596, 0.8486], ["O", 0.3664, 0.5327, 0.753], ["O", 0.476, 0.691, 0.8495], ["O", 0.5209, 0.0115, 0.6396], ["O", 0.0878, 0.1159, 0.7484], ["O", 0.6342, 0.3108, 0.9614], ["O", 0.6582, 0.6931, 0.7412], ["Zr", 0.4946, 0.7013, 0.722], ["Zr", 0.3234, 0.377, 0.6687], ["Al", 0.9033, 0.2601, 0.8809], ["O", 0.8147, 0.6438, 0.6377], ["O", 0.7566, 0.159, 0.9027], ["O", 0.3911, 0.2795, 0.7795], ["Zr", 0.2206, 0.0842, 0.7773], ["O", 0.754, 0.8051, 0.8661], ["Al", 0.9292, 0.9192, 0.6743], ["O", 0.0952, 0.9682, 0.6932], ["O", 0.5006, 0.0015, 0.9662], ["O", 0.0575, 0.8748, 0.8624], ["O", 0.2329, 0.4113, 0.8573], ["O", 0.0325, 0.0145, 0.9656], ["O", 0.5956, 0.8972, 0.6994], ["O", 0.2032, 0.4776, 0.8034], ["Al", 0.2516, 0.603, 0.7698], ["Al", 0.2311, 0.4379, 0.8964], ["O", 0.1611, 0.3443, 0.6388], ["O", 0.3242, 0.1969, 0.9634], ["Zr", 0.0343, 0.8509, 0.939], ["O", 0.2912, 0.9819, 0.753], ["O", 0.9096, 0.645, 0.7275], ["O", 0.8464, 0.69, 0.9643], ["O", 0.5077, 0.9881, 0.8488], ["Al", 0.7652, 0.0354, 0.7115], ["O", 0.5014, 0.5637, 0.8087], ["Zr", 0.0401, 0.2856, 0.824], ["O", 0.9764, 0.4876, 0.6389], ["Zr", 0.7878, 0.4693, 0.8331], ["O", 0.9998, 0.8695, 0.7781], ["O", 0.8678, 0.1824, 0.7963], ["O", 0.9181, 0.3615, 0.8487], ["Zr", 0.8933, 0.9908, 0.7821], ["O", 0.005, 0.4904, 0.9634], ["O", 0.175, 0.8316, 0.6409], ["Al", 0.725, 0.1442, 0.7714], ["O", 0.5396, 0.5211, 0.9647], ["O", 0.885, 0.5861, 0.8762], ["O", 0.2187, 0.748, 0.8566], ["O", 0.7484, 0.8445, 0.8071], ["O", 0.6832, 0.3365, 0.6381], ["Zr", 0.5208, 0.4811, 0.7697], ["O", 0.0117, 0.6576, 0.8154], ["Al", 0.9891, 0.3363, 0.9471], ["Zr", 0.5998, 0.115, 0.9307], ["O", 0.0415, 0.3516, 0.9092], ["O", 0.4446, 0.9017, 0.9138], ["O", 0.8294, 0.1877, 0.9625], ["O", 0.4719, 0.5712, 0.6874], ["O", 0.1515, 0.6052, 0.6903], ["Al", 0.5471, 0.0108, 0.6776], ["O", 0.8826, 0.4353, 0.6912], ["O", 0.4986, 0.1425, 0.6926], ["O", 0.9223, 0.0581, 0.6954], ["O", 0.3218, 0.6631, 0.6391], ["O", 0.6254, 0.5539, 0.9128], ["Al", 0.4968, 0.0926, 0.8208], ["O", 0.6897, 0.4997, 0.6825], ["O", 0.0966, 0.0436, 0.9144], ["O", 0.2859, 0.7589, 0.7944], ["O", 0.3265, 0.1802, 0.6401], ["O", 0.1341, 0.7581, 0.914], ["O", 0.779, 0.7607, 0.6875], ["Al", 0.8147, 0.4919, 0.656], ["Zr", 0.9544, 0.9643, 0.878], ["Al", 0.3844, 0.9043, 0.7683], ["O", 0.3005, 0.2231, 0.6969], ["Al", 0.067, 0.7251, 0.8773], ["O", 0.5069, 0.2099, 0.9099], ["Zr", 0.9688, 0.314, 0.6683], ["Al", 0.1695, 0.1808, 0.9427], ["O", 0.7469, 0.1651, 0.6906], ["Al", 0.6436, 0.7061, 0.833], ["Al", 0.6493, 0.644, 0.659]]}, "definitions": "The barrier for holes is the channel's valence edge less the insulator's, and that for electrons is the insulator's conduction edge less the channel's. By our own rule, the glass's valence edge passes over one filled level for every 20 anions, which in oxides usually puts it 0.2 to 0.7 eV under the highest, and with nitrogen can put it further. Its conduction edge passes over up to as many empty levels that are spread over fewer than ten atoms.", "run_times": ["r²SCAN and HSE06 on the channel's crystal (8 atoms): 8 s on 16 vCPUs (Intel Xeon).", "melt, quench and vibrations of the glass with PET-MAD, 6 runs (108 atoms): 985 to 3,198 s each on 4 vCPUs (AMD EPYC, Intel Xeon).", "r²SCAN relaxation of the glass in the DFT code, 6 runs (108 atoms): 69 to 282 s each on 16 vCPUs (AMD EPYC, Intel Xeon).", "levels of the glass in the DFT code, once with HSE06 and twice with dielectric-dependent PBE0, 6 runs (108 atoms): 236 to 320 s each on 16 vCPUs (AMD EPYC).", "melt and quench of the insulator on the channel with PET-MAD, 10 runs (288 atoms): 1,378 to 4,915 s each on 16 vCPUs (AMD EPYC, Intel Xeon).", "r²SCAN relaxation of the stack in the DFT code, 10 runs (384 atoms): 168 to 424 s each on 16 vCPUs (AMD EPYC, Intel Xeon)."]}